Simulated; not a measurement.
{"formula": "Hg2GeSiAs4", "space_group": "I-4", "property": "surface energy and work function", "of": {"face": "(1 1 0)", "terminations": ["As, with HgSi at 0.11 Å beneath it as cut", "As, with HgGe at 0.16 Å beneath it as cut"]}, "method": {"name": "r²SCAN+rVV10 on a slab", "program": "dft", "known_error": "In our r²SCAN tests, work functions were 0.2 eV too low on average and up to 0.7 (37 faces of 16 crystals), and five elements' mean surface energies within 21% of measurement; compounds' are untested."}, "notes": ["The surface stress is rough: in our test on one face of a metal, it went from 0.8 to 1.9 N/m with the mesh and the thickness.", "The cut breaks 4.3 Hg–As (2.63 to 2.64 Å), 2.1 Ge–As (2.44 Å) and 2.1 Si–As (2.37 Å) bonds per nm², for the two new faces together.", "The slab's two sides differ, so its energy and stress are their means, and any pair of numbers is in the order of the terminations.", "The slab is bare and stoichiometric. A learned potential (PET-OMat) chose its cut and starting positions, from which r²SCAN+rVV10 relaxed it, with its middle held. A reconstruction may have been missed, and no other thickness was tried.", "The values leave out spin–orbit coupling."], "caution": "Some of these results are doubtful; see the notes after them.", "structure": {"cell": {"a": 5.916, "c": 11.156}, "sites": [["Hg", "2a", 0, 0, 0], ["Hg", "2c", 0, 0.5, 0.25], ["Ge", "2b", 0, 0, 0.5], ["Si", "2d", 0, 0.5, 0.75], ["As", "8g", 0.2171, 0.2558, 0.6277]], "relaxed_in": "r²SCAN+rVV10", "starting_structure": "a calculated one from the Open Quantum Materials Database", "slab": {"atoms": 24, "thickness_A": 12.5, "surface_cell": {"a": 6.97, "b": 6.97, "gamma": 106.3}}}, "values": {"mean_surface_energy_J_per_m2": 0.65, "work_function_eV": null, "mean_tensile_surface_stress_averaged_over_directions_N_per_m": 0.8, "outer_atoms_move_out_from_slab_middle_A": [{"As": 0.38}, {"As": 0.35}]}, "ground_state": {"method": "r²SCAN+rVV10", "program": "dft", "energy_above_hull_meV_per_atom": 47, "magnetic_order": "none"}, "notes_on_the_results": {"notes": ["The crystal has next to no gap, but the slab has one of 0.74 eV, and its Fermi level is taken at the middle of that. So its levels are unreliable, and aren't given as values.", "Another cut of this face gives 0.79 J/m².", "Another cut of this face gives 0.79 J/m², as the mean of its two sides.", "The remaining notes are on the crystal's structure and ground state.", "The ground state's bands, in r²SCAN+rVV10, touch or overlap only slightly, and that functional can close a real gap."]}, "run_times": {"this_property": ["The learned potential PET-OMat, first guess at the structure, which DFT may not use (8 atoms): 14 s on 4 vCPUs (AMD EPYC).", "The learned potential PET-OMat, screening and relaxations of candidate slabs, 3 runs (at most 128 atoms): from 1.7 min (1 face) to 8.3 min (14 faces) on 16 vCPUs (AMD EPYC), summing to 12 min.", "r²SCAN+rVV10 relaxation in a fixed cell, 8 runs (cell with vacuum): from 64 s (24 atoms, 42 k-points, 8 steps) to 6.6 min (48 atoms, 25 k-points, 15 steps) on 16 vCPUs (AMD EPYC), summing to 26 min.", "r²SCAN+rVV10 single point, 14 runs: from 28 s (8 atoms, 1,024 k-points) to 3.7 min (48 atoms, 50 k-points, cell with vacuum) on 16 vCPUs (AMD EPYC), summing to 21 min.", "r²SCAN+rVV10 single point with band energies, 5 runs (cell with vacuum): from 83 s (24 atoms, 64 k-points, bands at 20 k-points) to 3.6 min (48 atoms, 49 k-points, bands at 20 k-points) on 16 vCPUs (AMD EPYC), summing to 13 min.", "Together these used 19 vCPU-hours.", "These runs were for 8 cuts of its faces together."]}}